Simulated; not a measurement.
{"formula": "Pd6Zn5", "space_group": "Immm", "property": "relaxed structure and formation energy", "method": {"name": "r²SCAN", "program": "dft", "known_error": "On alloys and other crystals with few anions or none in our tests, it missed measured formation enthalpies by 0.05 eV per atom and volumes by 1.5% on average. Its competing phases and elements may have used any of our builds. Put on one zero, their energies agreed within 0.13 meV per atom in nine of ten, but about one magnetic run in fifty ended in another state."}, "notes": ["A learned potential took the relaxation's first steps, and DFT finished it. No distortion of lower symmetry was looked for, except any that an order of spins or orbitals brings, so the crystal may be unstable against one.", "The hull is built from a list of measured and predicted phases of these elements, in the same method. Most of those were relaxed by a learned potential and then loosely by DFT, which in a few left the potential's cell as it was.", "In our tests the cohesive energies of 22 transition metals missed by 0.4 eV per atom on average, and a compound carries its elements' errors in proportion.", "The states at the Fermi level are averaged over about 0.1 eV.", "A label such as Pd1 counts that element's sites, in the structure's order.", "The formation energy is relative to fcc Pd (ferromagnetic in r²SCAN, unlike the real metal; the moments lower that metal by about 10 meV per Pd atom) and hcp Zn.", "Our list of phases has no other structure of this formula, so none was compared."], "values": {"formation_energy_eV_per_atom": -0.519, "energy_above_hull_meV_per_atom": 46, "cohesive_energy_eV_per_atom": 3.42, "band_gap_eV": 0.0, "states_at_fermi_level_per_eV_per_atom": 0.2, "unenhanced_sommerfeld_coefficient_mJ_per_K2_per_mol_of_atoms": 0.48, "density_g_per_cm3": 10.02, "volume_Å3_per_atom": 14.55, "magnetic_order": "none", "dimensions_of_bonding": 3, "is_polar": false, "nearest_neighbours_Å": {"Pd–Zn": 2.57}, "neighbours": {"Pd1": "6 Zn (2 at 2.57, 2 at 2.59 and 2 at 2.62 Å) and 6 Pd (1 at 2.90, 4 at 2.96 and 1 at 3.08 Å)", "Pd2": "7 Zn at 2.57 to 2.62 Å and 6 Pd at 2.93 to 3.04 Å", "Zn1": "8 Pd (4 at 2.57 and 4 at 2.62 Å) and 4 Zn at 2.97 Å [distorted cuboctahedron]", "Zn2": "8 Pd (2 at 2.59 and 6 at 2.61 Å) and 6 Zn (2 at 2.97 and 4 at 2.99 Å)", "Zn3": "8 Pd (2 at 2.57, 4 at 2.58 and 2 at 2.62 Å) and 4 Zn at 2.99 Å [distorted anticuboctahedron]"}, "lowest_mixture_of_other_formulas": [{"formula": "PdZn", "space_group": "P4/mmm", "share_of_atoms": 0.636, "formation_energy_eV_per_atom": -0.596, "structure_is_from": "the Materials Project"}, {"formula": "Pd5Zn3", "space_group": "Pbam", "share_of_atoms": 0.364, "formation_energy_eV_per_atom": -0.512, "structure_is_by_analogy": true}], "energy_above_that_mixture_meV_per_atom": 46}, "structure": {"cell": {"a": 4.234, "b": 5.978, "c": 12.643}, "sites": [["Pd", "4g", 0, 0.2575, 0], ["Pd", "8l", 0, 0.2454, 0.3358], ["Zn", "2b", 0, 0.5, 0.5], ["Zn", "4i", 0, 0, 0.165], ["Zn", "4j", 0.5, 0, 0.3326]], "relaxed_in": "r²SCAN", "before_relaxation": {"source": "a calculated one from the Alexandria database", "space_group": "Immm", "cell": {"a": 4.232, "b": 6.231, "c": 12.585}, "sites": [["Pd", "4g", 0, 0.2598, 0], ["Pd", "8l", 0, 0.2439, 0.3366], ["Zn", "2b", 0, 0.5, 0.5], ["Zn", "4i", 0, 0, 0.1653], ["Zn", "4j", 0.5, 0, 0.331]]}}, "notes_on_the_results": {"notes": ["The relaxed crystal is itself among the listed phases, one from Alexandria.", "No lower state came from starting with parallel spins."]}, "run_times": {"relaxation_and_ground_state": ["The learned potential PET-MAD, first guess at the structure, which DFT may not use (11 atoms): 17 s on 4 vCPUs (AMD EPYC).", "r²SCAN single point, 5 runs (11 atoms): from 10 s (192 k-points, light settings) to 26 s (540 k-points) on 4 vCPUs (AMD EPYC), summing to 93 s.", "r²SCAN relaxation, 2 runs (11 atoms): 8 s (243 k-points, 5 steps) and 14 s (540 k-points, 4 steps) on 16 vCPUs (AMD EPYC).", "r²SCAN single point with band energies (11 atoms, 320 k-points, bands at 233 k-points): 16 s on 16 vCPUs (AMD EPYC).", "Together these used 17 vCPU-minutes."]}}